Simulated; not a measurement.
{"formula": "GaAl7N8", "space_group": "Cm", "property": "band gap", "method": {"name": "HSE06, without phonons or spin–orbit coupling, but for the values that name the coupling", "program": "dft"}, "notes": ["Whether the gap is direct is left open, since the calculated cell is nearly 4 copies of a smaller one, whose bands it folds together."], "values": {"band_gap_eV": 5.23, "gap_type": null, "least_direct_gap_eV": null, "band_gap_with_spin_orbit_eV": 5.23}, "structure": {"cell": {"a": 10.018, "b": 6.231, "c": 7.364, "beta": 132.88}, "sites": [["Ga", "2a", 0, 0, 0], ["Al", "2a", 0.0854, 0, 0.6667], ["Al", "2a", 0.5012, 0, 0.0005], ["Al", "2a", 0.5827, 0, 0.666], ["Al", "4b", 0.2511, 0.2502, 0.5007], ["Al", "4b", 0.3348, 0.2494, 0.1681], ["N", "2a", 0.3109, 0, 0.0007], ["N", "2a", 0.3929, 0, 0.6667], ["N", "2a", 0.8053, 0, 1], ["N", "2a", 0.8928, 0, 0.6602], ["N", "4b", 0.0613, 0.2506, 0.5007], ["N", "4b", 0.1471, 0.2547, 0.1709]], "relaxed_in": "r²SCAN", "starting_structure": "an ordered model of a disordered alloy, made by putting other elements into a structure from the Materials Project or the Crystallography Open Database and relaxing it with the learned potential PET-OMat"}, "ground_state": {"method": "r²SCAN", "program": "dft", "energy_above_hull_meV_per_atom": 3, "band_gap_eV": 4.47, "magnetic_order": "none"}, "notes_on_the_results": {"notes": ["Spin–orbit coupling doesn't change the gap in r²SCAN on this structure, and so is taken not to change HSE06's."], "on_the_method": {"known_error": "In our tests on crystals other than halides to which it gave 4 to 6 eV, HSE06 missed 14 measured band gaps by 0.4 eV on average, nearly always too narrow, and 28 edges of absorption by as much, either way."}}, "run_times": {"this_property": ["HSE06 single point (16 atoms, 32 k-points): 20 s on 16 vCPUs (AMD EPYC).", "r²SCAN+SOC single point with band energies (16 atoms, 63 k-points, with a search for the band edges over many further k-points): 27 s on 16 vCPUs (AMD EPYC).", "Together these used 13 vCPU-minutes.", "Of these, the runs added for a study of the band edges with spin–orbit coupling (methods run: r²SCAN+SOC) used 7.2 vCPU-minutes.", "A calculation may also rest on runs that weren't added for it."]}}